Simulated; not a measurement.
{"formula": "Tl2PaPuSe4", "space_group": "P2/m", "property": "magnetic ground state among collinear orders", "method": {"name": "r²SCAN+rVV10", "program": "dft", "known_error": "On compounds of Ce, Yb and the actinides in our tests, it told rightly whether a magnet has a net moment or is an antiferromagnet in 29 of 41, and gave moments to 30 of 43 that have no magnetic order."}, "notes": ["The moments are spins alone, and a site's is that within a sphere whose radius is about 0.4 of its atom's shortest bond.", "A label such as Se1 counts that element's sites, in the structure's order.", "The values with spin–orbit coupling rest on a further run, with no atom moved and the spins started along c. All the others leave it out. A small change in an actinide's spin doesn't show that the coupling matters little.", "Few compounds of Pa have been made, so a missing competing phase is likelier than usual.", "A partly filled 5f shell has several states in r²SCAN, and a calculation can end in one that is up to 0.1 eV per atom above the lowest, with another gap and another ranking of the magnetic orders.", "The moments on protactinium and plutonium are the spins alone, without the orbital moment, which opposes the spin and is usually as large or larger. The real moments on protactinium and plutonium, and their order, may be quite different, or they may vanish. With five 5f electrons plutonium's real moment is about 1 μB at most, and with six it is zero, so a larger spin here doesn't mean a larger real moment.", "r²SCAN puts the filled 5f levels of protactinium and plutonium too high and the empty ones too low, which can close a gap.", "r²SCAN+rVV10 can give a metal moments that are too large, or that the real one lacks, and can choose the wrong order."], "caution": "Some of these results are doubtful; see the notes after them.", "values": {"magnetic_order": "antiferromagnetic", "kind_of_order_is_decided_in_this_method": false, "net_moment_μB_per_formula_unit": 0.0, "site_moments_μB": {"Pa": [1.18, -1.18], "Pu": [5.07, -5.07], "Se1": [0.04, -0.04], "Se2": [0.05, -0.05]}, "with_spin_orbit": {"sizes_of_spin_moments_μB": {"Pa": 1.06, "Pu": 4.85}}, "without_it_on_the_same_k_points": {"sizes_of_spin_moments_μB": {"Pa": 1.18, "Pu": 5.07}}, "list_of_orders": [{"order": "the ground state's order (spins opposed in none of the Pa–Pa pairs at 4.18 Å, none of the Pa–Pu pairs at 4.19 Å and all of the Pa–Pa pairs at 8.14 Å)", "energy_meV_per_magnetic_atom": -1.0}, {"order": "spins opposed in none of the Pa–Pa pairs at 4.18 Å, none of the Pa–Pu pairs at 4.19 Å and half of the Pa–Pa pairs at 8.14 Å", "energy_meV_per_magnetic_atom": -0.5}, {"order": "parallel spins", "energy_meV_per_magnetic_atom": 0}, {"order": "spins opposed in all of the Pa–Pa pairs at 4.18 Å, half of the Pa–Pu pairs at 4.19 Å and none of the Pa–Pa pairs at 8.14 Å", "energy_meV_per_magnetic_atom": 52}]}, "structure": {"cell": {"a": 7.272, "b": 4.184, "c": 8.139, "beta": 107.18}, "sites": [["Tl", "1a", 0, 0, 0], ["Tl", "1e", 0.5, 0.5, 0], ["Pa", "1f", 0, 0.5, 0.5], ["Pu", "1g", 0.5, 0, 0.5], ["Se", "2m", 0.2302, 0, 0.7101], ["Se", "2n", 0.2552, 0.5, 0.2886]], "relaxed_in": "r²SCAN+rVV10", "starting_structure": "a calculated one from the Alexandria database"}, "ground_state": {"method": "r²SCAN+rVV10", "program": "dft", "energy_above_hull_meV_per_atom": 53}, "notes_on_the_results": {"notes": ["By their coarse meshes of k-points, the list's energies can be several meV off.", "The magnetic order is undecided, since the lowest states are too close to rank with confidence. One of them has a net moment of 7.0 μB per formula unit, and the values are for another. Spins are parallel out to 7.27 Å, and opposed in all of the Pa–Pa pairs at 8.14 Å and in all of the Pu–Pu pairs at 8.14 Å. The spins form alternating (001) layers, 7.8 Å apart.", "This is the lowest state found from 12 collinear starts. The list's distances and energies, per Pa or Pu atom, are from rougher runs with fewer k-points, on the structure relaxed from parallel spins. With the full k-points, and relaxed only where that promised a gain, this state lies 1.1 meV per Pa or Pu atom below parallel spins. Relaxing this order promised next to no gain, so its structure is the one to which the parallel start relaxed. The list leaves out further states, from +55 up."]}}